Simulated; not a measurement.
{"formula": "NbPd15Zn4", "space_group": "P4/mmm", "property": "optical response and colour of a metal", "method": {"name": "r²SCAN", "program": "dft", "known_error": "In our tests on 21 metals, its reflectance near 633 nm missed the measured one by 4 percentage points in the median, but by 19 to 28 in copper, TiN and AuAl₂, and in an earlier test by 38 in VN."}, "notes": ["The spectrum is that of independent particles, without local fields or spin–orbit coupling. The free electrons' damping isn't calculated, but taken as 0.1 eV. The transitions between bands are smeared by 0.1 eV, and their lifetimes, which would smooth peaks and dips, are left out.", "A reflectance is a flat surface's at normal incidence, and the colour is that of its mirror reflection in daylight. They and ε are means over polarisations. The film is free-standing and has that mean ε, and the sunlight is AM1.5G. The sphere is far smaller than the wavelength, and a value for a range is a mean over photon energy.", "The lowest plasmon is taken as the first energy at which ε₁ rises through zero with an ε₂ under 2, or under 5 if that zero is sharp."], "values": {"unscreened_plasma_energy_of_free_electrons_eV": 3.56, "least_unscreened_plasma_energy_over_polarisations_eV": 2.26, "polarisation_of_plasmon_and_onset": "across c", "lowest_plasmon_eV": null, "interband_onset_eV": null, "reflectance_percent": {"450 nm": 56, "550 nm": 63, "633 nm": 63, "650 nm": 63}, "permittivity_at_633_nm": {"ε1": -7.3, "ε2": 25}, "interband_ε2": {"0.5 eV": 133, "0.75 eV": 89, "1 eV": 37, "1.25 eV": 30, "1.5 eV": 30, "2 eV": 24, "3 eV": 15, "5 eV": 5.6}, "plasmonic_quality_−ε1/ε2_at_633_nm": 0.29, "colour_CIELAB": {"L*": 83, "a*": -1, "b*": 5, "C*": 5}, "sunlight_absorbed_by_an_opaque_piece_percent": 35, "daylight_through_a_10_nm_film_percent": 20, "width_of_hyperbolic_range_eV": 0.0, "absorption_of_a_small_sphere_in_water_um2_per_um3": {"400 to 700 nm": 14, "700 to 1350 nm": 4.4}, "mean_interband_ε2_from_800_to_2500_nm": 58}, "structure": {"cell": {"a": 3.896, "c": 19.357}, "sites": [["Nb", "1a", 0, 0, 0], ["Pd", "1c", 0.5, 0.5, 0], ["Pd", "2e", 0, 0.5, 0.5], ["Pd", "2h", 0.5, 0.5, 0.201], ["Pd", "2h", 0.5, 0.5, 0.4013], ["Pd", "4i", 0, 0.5, 0.1001], ["Pd", "4i", 0, 0.5, 0.3018], ["Zn", "2g", 0, 0, 0.2043], ["Zn", "2g", 0, 0, 0.4001]], "relaxed_in": "r²SCAN", "starting_structure": "a calculated one from the Alexandria database"}, "ground_state": {"method": "r²SCAN", "program": "dft", "energy_above_hull_meV_per_atom": 54, "magnetic_order": "none"}, "notes_on_the_results": {"notes": ["The free electrons' plasma energy is 3.56 eV (4.1 across c and 2.3 along c). The plasmon is given for light polarised across c, where the crystal conducts best. That polarisation's ε₁ first rises through zero at 8.26 eV, but with an ε₂ of 2.5 that is too damped to count as a plasmon. With such a loss a zero counts only if its width is under a fifth of its energy, and this one's width is more than that energy. That polarisation has no plasmon up to 24 eV.", "For light polarised across c, the ε₂ of the transitions between bands is already over 1 at 0.3 eV, the lowest energy that is looked at, so no onset is given.", "The absorption of a small sphere of it in water has no strong, clear peak between 0.5 and 5 eV, but rises to 94 μm² per μm³ by 5 eV. The sphere's plasmon needs ε₁ near −3.5 and a small ε₂.", "From 0.3 eV, the lowest energy that is looked at, to 0.60 eV, ε₁ is negative for one polarisation and positive for another. But to count as hyperbolic it has to be larger in size than ε₂ in both, and no such range is 0.05 eV wide. Within that stretch it comes nearest at 0.34 eV, where ε is −72 + 166i across c and 74 + 167i along c."]}, "run_times": {"this_property": ["r²SCAN single point with independent-particle optics (20 atoms, 256 k-points, 128-point k-mesh for the optics, 339 bands, k·p interpolation between the k-points): 8.7 min on 4 vCPUs (Intel Xeon)."]}}